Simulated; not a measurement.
{"material": "amorphous Fe₈₀B₁₄Si₆", "nominal_atomic_percent": {"B": 14.0, "Fe": 80.0, "Si": 6.0}, "how_its_cells_were_made": "The learned potential PET-OMat-S 1.0 cooled 4 melts of about 100 atoms (starting temperature 2500 to 2600 K) at 68 to 70 K/ps, with its pressure corrected to DFT's, to 45% of their starting temperature, and then to 300 K in a few ps. VASP, in r²SCAN at one k-point, with collinear spin from a ferromagnetic start, then relaxed each glass's atoms and volume at 0 K. So fast a quench leaves more disorder than a real glass has, and the composition may really crystallise or unmix.", "cell": "Number 2 of 4. One cell's values scatter about the glass's.", "atoms_in_the_cell": {"B": 14, "Fe": 80, "Si": 6}, "structure": {"method": "A learned potential's quench, relaxed in r²SCAN by VASP.", "cubic_cell_side_angstrom": 10.314, "positions_angstrom": {"B": [[1.0, 9.11, 1.89], [2.18, 2.56, 3.71], [9.88, 5.18, 3.03], [1.96, 4.49, 6.42], [1.42, 7.48, 8.9], [3.76, 3.82, 9.39], [7.78, 8.98, 10.26], [6.87, 7.89, 6.39], [9.09, 2.09, 5.5], [9.62, 9.39, 7.95], [8.77, 7.93, 3.86], [9.85, 3.8, 8.3], [9.05, 0.41, 5.11], [7.24, 4.42, 4.89]], "Fe": [[1.54, 7.6, 0.6], [5.67, 4.51, 3.42], [0.59, 1.68, 4.63], [4.87, 0.77, 0.95], [2.43, 0.24, 4.96], [9.66, 7.94, 9.78], [2.82, 1.75, 9.76], [7.78, 8.49, 8.17], [9.07, 0.17, 9.56], [8.96, 5.8, 1.09], [2.95, 2.04, 1.8], [0.49, 10.18, 6.52], [8.12, 6.15, 6.25], [5.3, 8.95, 7.44], [5.88, 5.9, 5.6], [9.49, 9.8, 1.46], [1.89, 7.92, 5.23], [6.3, 2.37, 2.14], [8.98, 1.48, 3.12], [8.41, 1.98, 0.81], [8.1, 2.66, 8.91], [1.36, 0.62, 2.69], [10.29, 5.14, 6.78], [0.09, 9.38, 4.0], [6.26, 4.31, 8.17], [4.42, 9.06, 4.87], [5.63, 2.45, 9.78], [1.9, 3.63, 0.39], [10.2, 6.6, 4.79], [4.48, 3.85, 1.08], [5.99, 6.73, 7.93], [0.47, 3.2, 2.49], [9.8, 3.74, 0.07], [6.66, 0.27, 9.11], [6.79, 10.07, 5.98], [1.07, 5.42, 1.55], [5.55, 8.57, 10.21], [3.95, 5.03, 7.52], [3.54, 5.09, 5.11], [7.13, 4.26, 0.38], [3.58, 7.74, 8.97], [0.31, 1.86, 8.82], [7.85, 7.99, 1.84], [8.01, 6.02, 3.63], [7.93, 9.77, 3.62], [0.34, 2.8, 6.63], [5.1, 5.64, 9.89], [7.27, 6.89, 10.03], [0.41, 5.66, 9.29], [7.1, 0.07, 1.34], [6.17, 6.23, 1.82], [2.01, 6.38, 7.26], [3.06, 9.52, 0.75], [3.76, 6.92, 1.3], [8.14, 3.58, 6.7], [8.6, 0.87, 7.18], [4.4, 2.46, 3.83], [10.26, 7.54, 7.35], [2.55, 8.6, 3.01], [5.25, 8.75, 2.33], [9.26, 3.96, 4.63], [4.19, 2.55, 7.84], [3.02, 4.36, 2.81], [2.77, 9.16, 7.07], [8.79, 8.72, 5.84], [5.89, 0.44, 3.66], [2.84, 2.78, 5.71], [5.4, 3.53, 5.84], [1.86, 3.75, 8.27], [2.7, 5.65, 9.76], [4.58, 0.87, 6.14], [7.11, 2.16, 4.79], [8.46, 5.39, 8.63], [8.14, 3.88, 2.55], [10.25, 7.39, 2.5], [4.12, 0.08, 8.84], [1.29, 9.66, 9.05], [1.21, 4.42, 4.52], [4.43, 6.85, 3.76], [6.65, 7.9, 4.35]], "Si": [[4.02, 7.2, 6.4], [6.44, 1.92, 7.32], [0.55, 1.44, 0.71], [2.07, 6.41, 3.4], [2.24, 1.2, 7.44], [3.74, 0.2, 2.97]]}}, "density": {"method": "The volume that VASP's r²SCAN gave after the learned potential's quench.", "known_error": "Against 31 measured amorphous metals it was 3% high on average, and its root-mean-square error in a change was 9%.", "g_per_cm3": 7.25}}